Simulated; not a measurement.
{"formula": "Tb4Si2O7S3", "space_group": "I4_1/amd", "property": "orbital make-up of the electronic states", "method": {"name": "r²SCAN, with Löwdin's projections of the states", "program": "our DFT code", "known_error": "In our tests on 61 crystals, our DFT code and VASP agreed within 0.05 eV on a centre and 1 point on a share nine times in ten, but another choice of orbitals often changes a share by 10 to 60% of itself, and typically moves a centre by 0.1 eV, or by 0.3 for an early metal's d and 0.7 for a metal's p."}, "notes": ["Our DFT code projects the states on free atoms' orbitals, made orthogonal by Löwdin's method, and our own script averages over energy, so counts and shares are approximate.", "A shell's centre is the mean energy of the middle 80% of its filled states, over all its element's atoms, and its marks are the means around their 10% and 90% points. Its count includes its share of the bonds, so a formally empty shell has one too.", "What a shell has below the lowest energy that is counted, as in the 2s bands of N, O and F, is left out, so its count can be short.", "Energies are from the valence-band top, and states are counted down to −12 eV. A shell may have gaps between its marks, so its centre is a mean and needn't be a level. Weight in a distant band can pull a mark far out, and the centre too.", "The shares of the highest filled and the lowest empty state are means over any states that are degenerate with them. Those within 0.3 eV can differ, since a flatter band nearby can outweigh that state.", "The rest of the states lies in shells that aren't named, such as most elements' outer s, or in no orbital, as between the atoms. Most metals' empty p shells aren't projected on, so their neighbours' counts and shares take in part of that weight.", "The d shell of Tb is wide enough to take in part of the neighbours' states, so its weight in the filled states can be too high.", "The remaining notes are on the crystal's structure and ground state.", "Tb is calculated as trivalent, with its 4f electrons held in the core, so their moment and levels are left out. Its PAW file is pslibrary's, regenerated with an added f projector that was set by agreement with VASP.", "Tb's filled 4f level can really lie above the anions' bands, and narrow the gap greatly.", "The gap in r²SCAN is usually too narrow, unless a real 4f level lies inside it."], "structure": {"origin_choice": 2, "cell": {"a": 11.689, "c": 13.694}, "sites": [["Tb", "16g", 0.1721, 0.4221, 0.875], ["Tb", "16h", 0, 0.0133, 0.3411], ["Si", "16h", 0, 0.1248, 0.0963], ["O", "8e", 0, 0.25, 0.148], ["O", "16h", 0, 0.0181, 0.1739], ["O", "32i", 0.1222, 0.1088, 0.0418], ["S", "4a", 0, 0.75, 0.125], ["S", "4b", 0, 0.25, 0.375], ["S", "16f", 0.3532, 0, 0]], "relaxed_in": "r²SCAN", "starting_structure": "a measured one from the Crystallography Open Database"}, "values": {"filled_shells": {"Tb 5d": {"electrons_per_atom": 1.4, "centre_eV": -3.95, "lower_mark_eV": -9.5, "upper_mark_eV": -1.2}, "Si 3p": {"electrons_per_atom": 0.9, "centre_eV": -6.29, "lower_mark_eV": -8.2, "upper_mark_eV": -4.4}, "O 2p": {"electrons_per_atom": 5.0, "centre_eV": -4.66, "lower_mark_eV": -7.2, "upper_mark_eV": -2.8}, "S 3p": {"electrons_per_atom": 4.8, "centre_eV": -1.65, "lower_mark_eV": -3.4, "upper_mark_eV": -0.5}}, "shares_within_0.3_eV_of_the_valence_band_top_percent": {"S 3p": 80, "O 2p": 12, "Tb 5d": 5, "Si 3p": 1, "the rest": 2}, "shares_within_0.3_eV_of_the_conduction_band_bottom_percent": {"Tb 5d": 80, "O 2p": 3, "S 3p": 2, "Si 3p": 1, "the rest": 14}, "shares_of_the_highest_filled_state_percent": {"S 3p": 90, "O 2p": 6, "Tb 5d": 3, "the rest": 1}, "shares_of_the_lowest_empty_state_percent": {"Tb 5d": 81, "O 2p": 4, "the rest": 14}}, "ground_state": {"method": "r²SCAN", "program": "our DFT code", "energy_above_hull_meV_per_atom": 0, "magnetic_order_without_4f_moments": "none"}, "run_times": {"this_property": ["Our DFT code, r²SCAN single point with density of states (64 atoms, 3×3×3 k-mesh, 7×7×7 k-mesh for the density of states): 2.7 min on 16 vCPUs (AMD EPYC)."]}}